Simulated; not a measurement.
{"title": "Selective deposition: H₂ [hydrogen] on what Ru(acac)₂(CO)₂ [bis(acetylacetonato)dicarbonylruthenium] leaves on hydroxylated monoclinic ZrO₂(-111), with 4.5 bridging OH per nm²", "notation": "A star marks what is bound to the surface. acac is acetylacetonato and CO is carbonyl. Where an atom is called the face's, it may be the fragment's.", "series": [{"series": "Selective deposition: H₂ [hydrogen] on what Ru(acac)₂(CO)₂ [bis(acetylacetonato)dicarbonylruthenium] leaves on each surface", "what_changes": "the surface"}, {"series": "Selective deposition: H₂ [hydrogen] on what each precursor leaves on hydroxylated monoclinic ZrO₂(-111), with 4.5 bridging OH per nm²", "what_changes": "the precursor"}, {"series": "Selective deposition: each co-reactant on what Ru(acac)₂(CO)₂ [bis(acetylacetonato)dicarbonylruthenium] leaves on hydroxylated monoclinic ZrO₂(-111), with 4.5 bridging OH per nm²", "what_changes": "the co-reactant"}], "method": {"slab": "The slab was cut from the bulk crystal, with 3 trilayers, of which the lowest is held. Water was split on it, at places that were sought with the learned potential PET-MAD and ranked in r²SCAN+rVV10. Its back has the same ending, which is held too. It carries the product of the fastest first reaction that was found, Ru(acac)₂(CO)₂ → Ru(acac)(CO)₂* + acac*. For this record DFT relaxed all but the 45 held atoms of the slab's 159 (RuZr₃₆C₁₂H₂₆O₈₄), in a periodic cell of 11.97 by 12.18 Å at 114° (1.33 nm²) that is 30 Å high.", "dft": "Plane-wave PAW DFT, with a cutoff of 540 eV (around which the plane waves fade out), the Γ point alone, Gaussian smearing of 0.01 eV and a dipole correction. Each gas is one molecule in a box, at the same cutoff. Structures were converged on r²SCAN+rVV10's own forces, to 0.03 eV/Å unless a doubt says otherwise, by our optimiser, in which a learned potential only chooses the next point. Each energy is then a single point with a search for lower electronic states, magnetic ones included. The values in HSE06-D3(BJ), optB88-vdW, rev-vdW-DF2 and ωB97M-V are such single points on r²SCAN+rVV10's structures, and not those methods' own minima or saddles.", "search_for_poses": "The bound state is the lowest unreacted one that the searches for reactions met, so only places near the reacting sites were tried.", "search_for_reactions": "The sorts of reaction were chosen by rule, from the molecule's groups and the face's sites. Each was searched with the potential PET-MAD (PET-MAD-S 1.6, learned from r²SCAN without spin), with D3(BJ) added, from many docked starts at a few sites of each kind, by climbing from half-made bonds and by driving them. A second search with a learned potential proposed further paths. DFT followed the likeliest paths of the likeliest sorts, going by their tops and by how firmly their products are held. A product is its own path's, and a lower one may lie at another site. A saddle has a negative curvature in DFT, and was followed down on both sides. No barrier was searched for between the gas, the bound state and a path's own start. A lower path, or another reaction altogether, may exist.", "warnings": "The optimiser's points go through the program's interface for dynamics, which can warn of a trajectory's energy whenever the search jumps to an unrelated structure. A real change of electronic state at a given structure shows against its single point, and is then listed as a doubt.", "states": "All of these are r²SCAN+rVV10's, unless a key names another method. An atom's number is its place in the cell, and a bonded neighbour is any atom within about 1.3 times the sum of the covalent radii, which at a saddle can be a mere contact. Energies count from the surface before the step, with any arriving gas far away. An imaginary wavenumber is from DFT's curvature along a direction that the optimiser's model gave, so its size is a lower limit. A slab's gap and edges are those of the whole thin slab at its k-points, surface states and underside included, so they aren't the material's own. Where a molecule has no bound empty level, its LUMO is a state of its box. The dipole is the whole cell's, and is positive where its positive end is on top. Lists of vibrations hold the other atoms still, and so can give a smaller imaginary one. Positions are those of the molecule and the atoms that hold it, with the vacuum along +z."}, "known_errors": ["This method's transition states missed our check against measurements: r²SCAN+rVV10 put 18 of 19, mostly of small molecules on silicon and metals, lower against the gas than experiments do, and was off by 0.38 eV on average (76% of their mean size, or 3.7 decades in a rate at 250 °C), and rev-vdW-DF2 by 0.30 eV (59%). A second check judged r²SCAN+rVV10's mean errors by pass marks that we fixed beforehand. Its measurements are mostly of small molecules, and its desorptions mostly of weakly bound ones, near 200 K. The 55 free-energy barriers to desorption from metals were 22% off, mostly too high, which passes, but is no better than guessing one value for all (rev-vdW-DF2 was 30% off, mostly too low, and misses). Without Au and Ag r²SCAN+rVV10's error is 32%, which would miss. The 31 on bare oxides and graphite were 18% off, which passes (rev-vdW-DF2 was 29% off, and misses). The 20 prefactors of desorption were 1.5 decades off, mostly too high, which only just passes, but is no better than guessing one value for all. The 16 free-energy barriers to a first reaction on metals were 26% off, mostly too low, which misses (rev-vdW-DF2 was 26% off, mostly too low, and misses). The 14 free-energy barriers to a layer's decomposition on metals were 51% off, mostly too high, which misses, and is no better than guessing one value for all (rev-vdW-DF2 was 50% off, and misses). The worst was four times too high, in a perfect layer that left its fragments no free site, and 3 more layers gave no value. The 10 chances that a precursor reacts at a collision were 4.2 decades off, too high in 8, which misses, and is no better than guessing one value for all (rev-vdW-DF2 was 4.0 decades off, too high in 8, and misses). About half of those references are our estimates from the dose that saturates a face, whereas the calculation is for its best site. The 12 chances that H₂ or CH₄ reacts at a collision with a metal were 1.6 decades off, too high in 12, which passes (rev-vdW-DF2 was 1.0 decades off, too high in 10, and passes). The 43 full layers' densities were 27% off, which misses. On metals the outcome was right for 42 of 43 molecules that react on heating, and 18 of 27 that leave whole, which misses. Another 5 of its slowest cases hadn't ended. No rate was checked for a precursor of Mo, Ru or Hf, on a native oxide, or for any precursor on a layer.", "In r²SCAN+rVV10, 39 bound states moved by 0.02 eV on average (1% of the binding), and by 0.2 eV at most. The tops of 34 fastest reactions moved by 0.11 eV (11% of the barrier): four were lower by 0.1 to 0.5 eV, and three were higher, the worst by 0.8 and 1.2 eV. Once a slower reaction's top fell by 0.5 eV, which made it the fastest. Both searches share their potentials and their rules for sites, so they can miss the same path.", "Outside the rates, energies are electronic ones, extrapolated to no smearing, with no zero-point, thermal or entropy terms and no spin–orbit coupling. They hold for this slab and coverage, and the slab's size wasn't varied for this case.", "The face is one ideal slab, without steps, defects or impurities other than any that its description names, and it carries one such molecule in each cell.", "These are calculated steps on ideal slabs, and no forecast of whether or where a film grows, even where the methods agree. A rule that we built on such steps called 22 of 50 published cases of selective deposition rightly (44%), where always saying “no selectivity” gets 25."], "doubts": ["The fragment is taken as given. By r²SCAN+rVV10 at 250 °C and 10 Pa it forms at 10^0.3 s⁻¹ for each site, and falls back at 10^-0.8 s⁻¹. That first reaction has doubts of its own."], "binding": {"value": {"quantity": "adsorption energy, which is negative where it binds. With its sign turned it's the barrier to desorption, if none lies in the way of adsorption", "eV": {"r²SCAN+rVV10": -0.08, "HSE06-D3(BJ)": -0.11, "optB88-vdW": -0.12, "rev-vdW-DF2": -0.09, "ωB97M-V": -0.11}, "agreement": "The slab's 5 methods with dispersion agree on the sign, and span 0.04 eV, about a value near zero."}, "held_by": "no bond or hydrogen bond, going by distances", "shortest_distances_Å": {"its H to the face's O": 2.64}, "states": {"the surface alone": {"bonded_neighbours_Å": {"O115": "H121 0.98, Zr92 2.11, Zr105 2.25", "H121": "O115 0.98"}, "bader_charges_e": {"O115": -1.3, "H121": 0.61}, "gap_eV": {"r²SCAN+rVV10": 2.98, "HSE06-D3(BJ)": 4.04}, "band_edges_from_the_vacuum_eV": {"r²SCAN+rVV10": {"highest_filled": -5.56, "lowest_empty": -2.58}, "HSE06-D3(BJ)": {"highest_filled": -6.19, "lowest_empty": -2.15}}, "dipole_e_Å": 0.52}, "the free molecule": {"bonded_neighbours_Å": {"H160": "H161 0.74", "H161": "H160 0.74"}, "bader_charges_e": {"H160": 0.0, "H161": 0.0}, "homo_lumo_gap_eV": {"r²SCAN+rVV10": 10.91, "HSE06-D3(BJ)": 11.49}}, "the bound molecule": {"bonded_neighbours_Å": {"O115": "H121 0.98, Zr92 2.11, Zr105 2.25", "H121": "O115 0.98", "H160": "H161 0.75", "H161": "H160 0.75"}, "bader_charges_e": {"O115": -1.3, "H121": 0.61, "H160": -0.03, "H161": 0.03, "sum over the atoms from the gas": 0.0}, "gap_eV": {"r²SCAN+rVV10": 2.99, "HSE06-D3(BJ)": 4.06}, "dipole_e_Å": 0.5}}, "vibrations": {"method": "r²SCAN+rVV10, harmonic, with imaginary wavenumbers written as negative", "moving_atoms": "H2", "zero_point_energy_less_the_reactants_eV": 0.05, "wavenumbers_per_cm": [4365, 291, 271, 188, 152, 43]}, "positions_Å": "Zr92 7.19 -1.92 14.00; Zr105 4.28 -0.24 14.86; O115 6.14 -1.22 15.69; H121 6.72 -0.59 16.17; H160 6.78 -1.72 18.92; H161 6.42 -1.59 18.28"}, "reactions": [{"sort": "transfer of its hydrogen to the fragment's acac", "equation": "Ru(acac)(CO)₂* + H₂ → RuH(CO)₂* + Hacac", "reacting_bonds": {"where_the_path's_search_began": "at the grafted Ru, with the molecule's hydrogen going straight to the acac", "bonds_to_form": ["H161–O148", "Ru127–H160"], "bonds_to_break": ["H160–H161"], "bonds_free_to_break_or_stay": ["Zr101–O144", "Ru127–O144", "Zr105–O148", "Ru127–O148"]}, "outcome": "One saddle was found on the path.", "doubts": ["Some of these results are doubtful; see the notes after them."], "values": [{"quantity": "barrier, from the bound molecule to the highest saddle", "eV": {"r²SCAN+rVV10": 1.34, "HSE06-D3(BJ)": 1.25, "optB88-vdW": 1.41, "rev-vdW-DF2": 1.35, "ωB97M-V": 1.43}, "agreement": "The slab's 5 methods with dispersion span 0.18 eV, or 13% of r²SCAN+rVV10's value."}, {"quantity": "energy of the highest saddle, from the reactants apart", "eV": {"r²SCAN+rVV10": 1.26, "HSE06-D3(BJ)": 1.13, "optB88-vdW": 1.28, "rev-vdW-DF2": 1.26, "ωB97M-V": 1.32}, "agreement": "The slab's 5 methods with dispersion agree on the sign, and span 0.19 eV, or 15% of r²SCAN+rVV10's value."}, {"quantity": "reaction energy with all the products on the surface, from the reactants apart", "eV": {"r²SCAN+rVV10": 1.21, "HSE06-D3(BJ)": 1.03, "optB88-vdW": 1.23, "rev-vdW-DF2": 1.2, "ωB97M-V": 1.18}, "agreement": "The slab's 5 methods with dispersion agree on the sign, and span 0.20 eV, or 17% of r²SCAN+rVV10's value."}, {"quantity": "reaction energy with the by-product in the gas, from the reactants apart", "eV": {"r²SCAN+rVV10": 1.77, "HSE06-D3(BJ)": 1.49, "optB88-vdW": 1.83, "rev-vdW-DF2": 1.49, "ωB97M-V": 1.75}, "agreement": "The slab's 5 methods with dispersion agree on the sign, and span 0.34 eV, or 19% of r²SCAN+rVV10's value."}, {"quantity": "desorption energy of the by-product, which includes the surface's relaxation afterwards, with no barrier searched for", "eV": {"r²SCAN+rVV10": 0.56, "HSE06-D3(BJ)": 0.46, "optB88-vdW": 0.6, "rev-vdW-DF2": 0.29, "ωB97M-V": 0.57}, "agreement": "The slab's 5 methods with dispersion agree on the sign, and span 0.31 eV, or 55% of r²SCAN+rVV10's value."}], "notes": ["Where two minima follow each other on the path, the saddle between them wasn't located. They can differ in conformation or in bonding."], "states": [{"state": "the path's start", "is": "a minimum", "energy_eV": -0.08, "lengths_Å": {"H161–O148": 2.84, "Ru127–H160": 4.22, "H160–H161": 0.75, "Zr101–O144": 2.64, "Ru127–O144": 2.07, "Zr105–O148": 2.43, "Ru127–O148": 2.16}, "bonded_neighbours_Å": {"Zr101": "O80 2.00, O106 2.03, O112 2.10, O95 2.14, O110 2.22, O90 2.26, O144 2.64", "Zr105": "8 O at 2.08 to 2.53", "Ru127": "C156 1.84, C158 1.85, O119 2.05, O144 2.07, O110 2.09, O148 2.16", "O144": "C143 1.28, Ru127 2.07, Zr101 2.64", "O148": "C146 1.30, Ru127 2.16, Zr105 2.43", "H160": "H161 0.75", "H161": "H160 0.75"}, "bader_charges_e": {"Zr101": 2.65, "Zr105": 2.71, "Ru127": 1.36, "O144": -1.2, "O148": -1.24, "H160": -0.03, "H161": 0.03, "sum over the atoms from the gas": 0.0}, "gap_eV": {"r²SCAN+rVV10": 2.99, "HSE06-D3(BJ)": 4.06}, "dipole_e_Å": 0.5}, {"state": "intermediate 1", "is": "a minimum", "energy_eV": 1.22, "lengths_Å": {"H161–O148": 1.66, "Ru127–H160": 1.85, "H160–H161": 0.8, "Zr101–O144": 2.62, "Ru127–O144": 2.1, "Zr105–O148": 2.25, "Ru127–O148": 3.18}, "other_bonds_since_the_reactants": "Ru127–H161 formed, and Zr105–O118 parted"}, {"state": "the saddle", "is": "a saddle", "energy_eV": 1.26, "lengths_Å": {"H161–O148": 1.28, "Ru127–H160": 1.72, "H160–H161": 0.93, "Zr101–O144": 2.71, "Ru127–O144": 2.1, "Zr105–O148": 2.35, "Ru127–O148": 3.14}, "angles_deg": {"H160–H161–O148": 161, "Zr105–O148–H161": 96, "Ru127–O148–H161": 24, "H161–H160–Ru127": 96, "O144–Ru127–H160": 107, "O148–Ru127–H160": 42}, "imaginary_wavenumber_per_cm": 314, "bonded_neighbours_Å": {"Zr101": "O80 2.01, O106 2.02, O112 2.12, O95 2.13, O110 2.25, O90 2.28, O144 2.71", "Zr105": "O84 2.03, O108 2.08, O112 2.15, O85 2.18, O115 2.25, O148 2.35, O110 2.38", "Ru127": "H160 1.72, C158 1.83, C156 1.90, O119 2.03, O144 2.10, O110 2.16", "O144": "C143 1.27, Ru127 2.10, Zr101 2.71", "O148": "C146 1.30, Zr105 2.35", "H160": "H161 0.93, Ru127 1.72", "H161": "H160 0.93"}, "bader_charges_e": {"Zr101": 2.65, "Zr105": 2.7, "Ru127": 1.25, "O144": -1.22, "O148": -1.23, "H160": -0.25, "H161": 0.37}, "gap_eV": {"r²SCAN+rVV10": 3.16, "HSE06-D3(BJ)": 4.09}, "dipole_e_Å": 0.44, "other_bonds_since_the_reactants": "Zr105–O118 parted"}, {"state": "the path's end", "is": "a minimum", "energy_eV": 1.21, "lengths_Å": {"H161–O148": 1.05, "Ru127–H160": 1.65, "H160–H161": 1.19, "Zr101–O144": 2.84, "Ru127–O144": 2.11, "Zr105–O148": 2.53, "Ru127–O148": 3.22}, "bonded_neighbours_Å": {"Zr101": "O80 2.00, O106 2.03, O95 2.12, O112 2.13, O110 2.23, O90 2.28", "Zr105": "O84 2.02, O108 2.08, O112 2.15, O85 2.17, O115 2.23, O110 2.39, O148 2.53", "Ru127": "H160 1.65, C158 1.83, C156 1.94, O119 2.03, O144 2.11, O110 2.19", "O144": "C143 1.26, Ru127 2.11", "O148": "H161 1.05, C146 1.33, Zr105 2.53", "H160": "Ru127 1.65", "H161": "O148 1.05"}, "bader_charges_e": {"Zr101": 2.65, "Zr105": 2.69, "Ru127": 1.19, "O144": -1.22, "O148": -1.22, "H160": -0.29, "H161": 0.54}, "gap_eV": {"r²SCAN+rVV10": 2.85, "HSE06-D3(BJ)": 3.95}, "dipole_e_Å": 0.42, "other_bonds_since_the_reactants": "Zr105–O118 parted"}, {"state": "the surface after the step", "is": "a minimum", "lengths_Å": {"Ru127–H160": 1.65}, "bonded_neighbours_Å": {"Zr101": "O80 1.98, O106 2.01, O95 2.12, O112 2.17, O90 2.21, O110 2.22, C156 2.88", "Zr105": "O108 2.07, O84 2.08, O85 2.11, O110 2.23, O115 2.29, O112 2.40, O118 2.41, H160 2.12", "Ru127": "H160 1.65, C158 1.86, C156 1.94, O110 2.09, O119 2.13, O112 2.18", "H160": "Ru127 1.65, Zr105 2.12"}, "bader_charges_e": {"Zr101": 2.59, "Zr105": 2.65, "Ru127": 1.08, "H160": -0.3}, "gap_eV": {"r²SCAN+rVV10": 3.05, "HSE06-D3(BJ)": 4.22}, "band_edges_from_the_vacuum_eV": {"r²SCAN+rVV10": {"highest_filled": -6.07, "lowest_empty": -3.02}, "HSE06-D3(BJ)": {"highest_filled": -6.59, "lowest_empty": -2.37}}, "dipole_e_Å": 0.08, "other_bonds_since_the_reactants": "Zr101–C156, Zr105–H160 and O112–Ru127 formed"}, {"state": "the leaving gas", "is": "a molecule of C₅H₈O₂", "lengths_Å": {"H161–O148": 1.03}, "bonded_neighbours_Å": {"O144": "C143 1.25", "O148": "H161 1.03, C146 1.31", "H161": "O148 1.03"}, "bader_charges_e": {"O144": -1.2, "O148": -1.2, "H161": 0.64}, "homo_lumo_gap_eV": {"r²SCAN+rVV10": 4.08, "HSE06-D3(BJ)": 4.95}}], "vibrations_at_its_top": {"method": "r²SCAN+rVV10, harmonic, with imaginary wavenumbers written as negative", "moving_atoms": "C5H9O2", "zero_point_energy_less_the_reactants_eV": 0.12, "wavenumbers_per_cm": [3166, 3148, 3128, 3095, 3071, 3009, 2975, 2074, 1732, 1581, 1540, 1480, 1473, 1465, 1449, 1416, 1370, 1364, 1286, 1236, 1218, 1049, 1040, 1032, 1026, 954, 921, 857, 807, 722, 672, 647, 573, 531, 427, 396, 303, 251, 221, 218, 188, 179, 170, 155, 112, 79, 62, -257]}, "positions_Å": {"the saddle": "O80 4.60 2.91 12.50; O84 5.45 -0.80 13.20; O85 2.64 -0.14 13.45; O90 2.47 3.76 13.72; O95 6.63 3.87 14.40; Zr101 4.57 3.30 14.47; Zr105 4.35 -0.23 14.80; O106 4.17 5.25 14.81; O108 3.48 -2.13 14.96; O110 5.86 1.58 15.14; O112 3.35 1.66 15.00; O115 6.18 -1.17 15.70; O119 8.05 1.31 16.39; Ru127 6.35 2.07 17.19; C142 2.41 3.93 17.79; C143 3.33 2.76 17.76; O144 4.44 2.94 17.16; C145 2.90 1.56 18.38; C146 3.23 0.25 18.07; C147 2.67 -0.88 18.87; O148 4.08 -0.09 17.14; H149 1.60 3.74 17.07; H150 1.95 4.03 18.77; H151 2.93 4.85 17.52; H152 2.07 1.67 19.07; H153 2.43 -1.70 18.20; H154 3.45 -1.20 19.57; H155 1.79 -0.58 19.44; C156 7.08 3.83 17.26; C158 6.74 2.10 18.98; H160 6.15 0.42 17.61; H161 5.25 0.38 17.37", "the surface after the step": "O80 4.55 2.93 12.40; O90 2.46 3.74 13.69; O95 6.60 3.85 14.39; Zr101 4.54 3.35 14.33; Zr105 4.27 -0.31 14.79; O106 4.17 5.28 14.77; O110 5.64 1.44 14.61; O112 3.36 1.84 15.34; O119 7.23 1.47 16.48; Ru127 5.13 1.81 16.60; C156 5.47 3.67 17.04; C158 4.53 1.73 18.36; H160 4.84 0.20 16.77"}, "notes_on_the_results": {"doubts": ["Intermediate 1 lies 1.30 eV above the path's start. No path up to it was converged, so a higher saddle may lie there."]}}], "rates": {"about": "Rates are by transition-state theory, from each named method's energies on r²SCAN+rVV10's structures, with a value for each temperature. The spread is the range of the methods' logarithms. rev-vdW-DF2 and optB88-vdW are close kin, so their agreement shows little. Gases are ideal, with their translation, rigid rotation, symmetry number and spin. Calculated vibrations are r²SCAN+rVV10's harmonic ones, of the whole molecule and of the surface's light atoms that it engages. A small imaginary one counts as real, and any under 50 cm⁻¹ is raised to that. Every site is taken to cover 0.2 nm², to match the calculated one, to ignore its neighbours and to trap each molecule that strikes it while it's empty. Desorption follows from that by detailed balance. “At once” marks a constant over kT/h, about 10¹³ s⁻¹, where this theory fails and no spread is given. A reaction's rate is how fast an unreacted site is converted for good, if that were its only reaction. A product can fall back until its by-product leaves, or until a further step uses it up, which is assumed to take a second. Only the time that a site spends unreacted is counted, so a rate can exceed that step's. The rate includes the wait for a molecule, so it can't exceed the collisions, and methods that all reach that limit may still differ on the barrier. Tunnelling, other conformers and a weakly bound molecule's free gliding are left out, so the spread isn't the whole error. These are single steps on an ideal face, and not rates of growth.", "celsius": [150, 250, 350, 450], "gas_pressure_Pa": 10, "log10_collisions_with_a_site_per_second": [5.3, 5.2, 5.2, 5.1], "the_whole_molecule": {"vibrations": "calculated", "entropy_of_adsorption_J_per_mol_K_at_250_C_and_1_bar": -71, "desorption": {"log10_prefactor_per_second_at_250_C": 12.7, "arrhenius_activation_energy_eV_at_250_C": {"optB88-vdW": 0.03, "HSE06-D3(BJ)": 0.02, "ωB97M-V": 0.01}, "log10_rate_constant_per_second": {"r²SCAN+rVV10": [12.8, 12.8, 12.8, 12.7], "rev-vdW-DF2": [12.7, 12.7, 12.7, 12.7], "optB88-vdW": [12.4, 12.4, 12.5, 12.5], "HSE06-D3(BJ)": [12.4, 12.5, 12.5, 12.5], "ωB97M-V": [12.5, 12.6, 12.6, 12.6], "spread": [0.4, 0.4, 0.3, 0.2]}}, "log10_share_of_sites_taken_if_it_did_not_react": {"r²SCAN+rVV10": [-7.5, -7.6, -7.6, -7.6], "rev-vdW-DF2": [-7.5, -7.5, -7.5, -7.5], "optB88-vdW": [-7.1, -7.2, -7.3, -7.3], "HSE06-D3(BJ)": [-7.2, -7.3, -7.3, -7.4], "ωB97M-V": [-7.3, -7.4, -7.4, -7.4], "spread": [0.4, 0.4, 0.3, 0.3]}}, "reactions": [{"equation": "Ru(acac)(CO)₂* + H₂ → RuH(CO)₂* + Hacac", "vibrations": "calculated", "over_its_transition_state_from_the_bound_molecule": {"log10_prefactor_per_second_at_250_C": 10.3, "arrhenius_activation_energy_eV_at_250_C": {"r²SCAN+rVV10": 1.33, "rev-vdW-DF2": 1.33, "optB88-vdW": 1.39, "HSE06-D3(BJ)": 1.23, "ωB97M-V": 1.41}, "log10_rate_constant_per_second": {"r²SCAN+rVV10": [-5.5, -2.5, -0.4, 1.0], "rev-vdW-DF2": [-5.5, -2.5, -0.4, 1.0], "optB88-vdW": [-6.2, -3.1, -0.9, 0.6], "HSE06-D3(BJ)": [-4.4, -1.5, 0.4, 1.7], "ωB97M-V": [-6.5, -3.3, -1.1, 0.5], "spread": [2.1, 1.8, 1.5, 1.2]}}, "log10_reverse_rate_constant_per_second": {"r²SCAN+rVV10": [12.9, 12.9, 12.9, 12.9], "rev-vdW-DF2": [12.8, 12.8, 12.8, 12.9], "optB88-vdW": [12.9, 12.8, 12.9, 12.9], "HSE06-D3(BJ)": [12.3, 12.4, 12.5, 12.6], "ωB97M-V": [11.9, 12.1, 12.2, 12.3], "spread": [1.0, 0.8, 0.7, 0.6]}, "desorption_of_its_by_product": {"log10_rate_constant_per_second": {"r²SCAN+rVV10": ["at once", "at once", "at once", "at once"], "rev-vdW-DF2": ["at once", "at once", "at once", "at once"], "optB88-vdW": [12.5, "at once", "at once", "at once"], "HSE06-D3(BJ)": ["at once", "at once", "at once", "at once"], "ωB97M-V": [12.8, "at once", "at once", "at once"]}}, "log10_chance_that_a_colliding_molecule_reacts_before_it_leaves": {"r²SCAN+rVV10": [-18.6, -15.3, -13.2, -11.7], "rev-vdW-DF2": [-18.3, -15.2, -13.2, -11.7], "optB88-vdW": [-19.1, -15.5, -13.4, -11.9], "HSE06-D3(BJ)": [-16.8, -14.0, -12.2, -10.8], "ωB97M-V": [-19.0, -15.8, -13.7, -12.1], "spread": [2.3, 1.8, 1.5, 1.3]}, "log10_rate_per_site_per_second": {"r²SCAN+rVV10": [-13.3, -10.1, -8.0, -6.5], "rev-vdW-DF2": [-13.0, -10.0, -8.0, -6.5], "optB88-vdW": [-13.9, -10.3, -8.2, -6.7], "HSE06-D3(BJ)": [-11.5, -8.8, -7.0, -5.7], "ωB97M-V": [-13.8, -10.6, -8.5, -6.9], "spread": [2.4, 1.8, 1.5, 1.2]}}]}, "notes_on_the_results": {"doubts": ["Every OH bridges two Zr, whereas half of those on the like face of HfO₂ are terminal, so the two differ in their sites as well as their cation."]}, "run_times": ["r²SCAN+rVV10 relaxation, with the learned potential PET-MAD choosing the steps, 6 runs (146 to 161 atoms): 121 to 722 s each on 16 vCPUs (Intel Xeon).", "r²SCAN+rVV10 single point, with a search for lower electronic states, 10 runs (146 to 161 atoms): 152 to 376 s each on 16 vCPUs (AMD EPYC, Intel Xeon).", "r²SCAN+rVV10 relaxation of a molecule in the DFT code, with the learned potential PET-MAD choosing the steps, 2 runs (2 to 15 atoms): 13 to 34 s each on 8 vCPUs (AMD EPYC).", "r²SCAN+rVV10 single point of a molecule in the DFT code, with a search for lower electronic states, 2 runs (2 to 15 atoms): 18 to 31 s each on 8 vCPUs (AMD EPYC).", "search for the step's paths with the learned potential PET-MAD and D3(BJ) (161 atoms): 6,923 s on 16 vCPUs (AMD EPYC).", "first guesses at the step's saddles with the learned potential PET-MAD and D3(BJ) (161 atoms): 1,113 s on 16 vCPUs (AMD EPYC).", "searches for saddles and their ends with a learned potential, and not DFT, 3 runs (161 atoms): 9 to 365 s each on one shared H100.", "turning groups about their bonds, with no energies: 3 s on 4 vCPUs (Intel Xeon).", "checks of the proposed structures with the learned potential PET-MAD and D3(BJ) (161 atoms): 771 s on 8 vCPUs (AMD EPYC).", "r²SCAN+rVV10 search for saddles and their ends in the DFT code, with the learned potential PET-MAD choosing the steps (161 atoms): 460 s on 32 vCPUs (AMD EPYC).", "anneals by molecular dynamics, and relaxations with a learned potential, and not DFT (146 atoms): 64 s on one shared H100.", "rev-vdW-DF2 single point of a molecule in the DFT code, with a search for lower electronic states, 2 runs (2 to 15 atoms): 10 to 57 s each on 8 vCPUs (AMD EPYC, Intel Xeon).", "optB88-vdW single point of a molecule in the DFT code, with a search for lower electronic states, 2 runs (2 to 15 atoms): 10 to 57 s each on 8 vCPUs (AMD EPYC, Intel Xeon).", "HSE06-D3(BJ) single point of a molecule in the DFT code, with a search for lower electronic states, 2 runs (2 to 15 atoms): 9 to 62 s each on 8 vCPUs (AMD EPYC, Intel Xeon).", "ωB97M-V single point of a molecule in the DFT code, with a search for lower electronic states, 2 runs (2 to 15 atoms): 25 to 142 s each on 8 vCPUs (AMD EPYC, Intel Xeon).", "rev-vdW-DF2 single point, with a search for lower electronic states (159 atoms): 54 s on 16 vCPUs (AMD EPYC).", "optB88-vdW single point, with a search for lower electronic states (159 atoms): 104 s on 16 vCPUs (Intel Xeon).", "HSE06-D3(BJ) single point, with a search for lower electronic states (159 atoms): 1,256 s on 16 vCPUs (Intel Xeon).", "ωB97M-V single point, with a search for lower electronic states (159 atoms): 1,401 s on 16 vCPUs (AMD EPYC).", "rev-vdW-DF2 single points on 4 structures in the DFT code, with a search for lower electronic states (161 atoms): 323 s on 16 vCPUs (AMD EPYC).", "optB88-vdW single points on 4 structures in the DFT code, with a search for lower electronic states (161 atoms): 240 s on 16 vCPUs (AMD EPYC).", "HSE06-D3(BJ) single points on 4 structures in the DFT code, with a search for lower electronic states (161 atoms): 2,106 s on 16 vCPUs (AMD EPYC).", "a run of the DFT code that needed more memory (161 atoms): 8,739 s on 16 vCPUs (Intel Xeon).", "ωB97M-V single points on 4 structures in the DFT code, with a search for lower electronic states (161 atoms): 3,297 s on 32 vCPUs (AMD EPYC).", "r²SCAN+rVV10 force constants by finite differences in the DFT code, 9 runs (146 to 161 atoms): 325 to 2,346 s each on 16 vCPUs (AMD EPYC, Intel Xeon).", "r²SCAN+rVV10 force constants by finite differences in the DFT code, 2 runs (2 to 15 atoms): 25 to 350 s each on 8 vCPUs (AMD EPYC)."]}